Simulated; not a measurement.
{"material": "I4/mmm In(110) on Ia-3 In₂O₃(100)", "family": "metals on semiconductors and insulators", "design": {"substrate": "In2O3", "film": "In", "fit": 1}, "method": "One abrupt interface between two stoichiometric slabs in vacuum, at 0 K, with the film strained to the substrate. Indices are on the axes of each space group's standard setting. Each crystal was relaxed beforehand in r²SCAN+rVV10 in VASP. The learned potential PET-MAD ranked its faces and endings, and with D3 chose the arrangement, and but for magnetic metals and some other magnets set the film's thinning and inner displacements and each slab's far face, which DFT holds as they are. r²SCAN+rVV10 in our DFT code (PAW, 480 eV, dipole correction) relaxed up to 6 Å on each side of the interface, and the same atoms of each slab alone, for up to three pairs of endings. The values are those of the pair with the highest work of separation less the cost of its two cuts, which is the potential's less what the bare slabs gain in DFT. That pair's bare substrate is then looked up in a table, made once beforehand, of the slabs that this library's calculations relaxed for the same cut of that face. The lowest in the same cell and on the same k-mesh is taken, unless one on another mesh, or in a smaller cell that tiles this one, is clearly lower. Any with more paired anions is passed over. The table's slab is run as it stands, in this cell and on this k-mesh, and here it's 0.41 J/m² lower than the search's own. So the work of separation, the substrate's bare levels and the dipole are that slab's. The bare film is the search's own, and may not be its lowest. The field that carries the joined cell's band edges to the interface is still fitted with the search's own slab. Band edges are those of the unstrained bulk crystals in HSE06, plus any spin–orbit shift, lined up by the atoms' potentials in each slab's middle, and followed to the interface along any field there. The spin–orbit shifts of In₂O₃ are from r²SCAN in VASP.", "check_against_measurements": {"summary": "The barriers were compared with published measurements on 249 pairs, whatever face was measured and with a pair's two barriers related by its measured gap, and were 0.45 eV off for electrons and 0.53 for holes (root mean square), with the largest misses on wide gaps. Their differences between two substrates under one metal beat predicting none, though for electrons only narrowly without the gaps of over 5 eV, but those between two metals on one substrate didn't: they were 0.44 eV off against 0.38, though 70% of those measured at 0.2 eV or more had the right sign. The works were compared with those of 62 pairs, mostly from liquid drops on ceramics or glass and then raised by 28% (the median by which the solid metals' calculated surface energies exceed their liquids' measured surface tensions), and were 0.76 J/m² too high on average, most of all on nitrides, SiC and diamond, and their differences were worse than predicting none (1.04 against 0.54 J/m²). The dipole is unchecked. Where two metals' barriers were calculated to differ by 0.65 eV or more, the measured difference was typically a third of that, so a ranking of metals is the calculation's, and may not hold in real contacts. The 25 electron barriers that were calculated at 0.6 eV or less, with 1.5 eV or more for holes, were 0.5 eV too low on average. About a fifth of the library was added after this comparison: most of its magnets, ordered alloys and semimetals, every crystal of over 24 atoms, and those with Pr, Nd or a noble gas. Eleven electron barriers with those metals, seven of them Cr's, were then 0.77 eV off, or 0.43 without Cr on BN, which was 2.2 eV too low. Three more were stopped unfinished.", "properties": {"electron barrier": {"bar": "missed, with an error in a change of substrate of 0.63 eV, against a bar of 0.40 and 1.31 for predicting no change", "least_change_taken_as_resolved": "0.65 eV"}, "hole barrier": {"bar": "missed, with an error in a change of substrate of 0.80 eV, against a bar of 0.40 and 1.71 for predicting no change", "least_change_taken_as_resolved": "0.8 eV"}}, "failed": {"a barrier's change between two metals on one substrate": "an error of 0.44 eV, against a bar of 0.40 and 0.38 for predicting no change", "work of separation": "an error in a change of 1.04 J/m², against a bar of 0.45 and 0.54 for predicting no change"}}, "known_limit": "Against measurements of liquid metals on crystals with a gap, this method's works of separation did worse than predicting no change. They are those of ideal, clean faces, and can be many times the measured ones, above all on diamond, SiC and nitrides.", "warnings": ["Only those faces of In₂O₃ that have small cells were tried, so it may have one of lower energy.", "Nothing tests how far the two crystals would react in time, or whether this interface could be grown. Other faces, endings or oxygen contents can give very different values."], "caution": "Some of these results are doubtful; see the notes after them.", "substrate": {"formula": "In2O3", "space_group": "Ia-3", "lattice_lengths_A": [10.15, 10.15, 10.15], "face": "(100)", "cells_in_the_ending": 1, "outer_planes_before_relaxing": "O, In₂ at 1.2 Å, In₂ at 1.5 Å, O₇ at 2.4 Å (the cut goes through a plane of O₈, and leaves it partly filled, with O)", "on_the_relaxed_bare_face": "each element's outermost atom lies at a depth of 0.0 Å for O and 1.2 Å for In", "hse06_gap_eV": 2.6, "r2scan_rvv10_gap_without_spin_orbit_coupling_eV": 1.61, "spin_orbit_coupling_included": true, "bare_ionisation_energy_eV": 8.23, "bare_electron_affinity_eV": 5.63}, "film": {"formula": "In", "space_group": "I4/mmm", "lattice_lengths_A": null, "face": "(110)", "cells_in_the_ending": 1, "outer_planes_before_relaxing": "In, In at 2.3 Å", "note": "The lattice lengths are the unstrained crystal's, and the bare levels the strained film's.", "bare_work_function_eV": 4.07}, "fit": null, "values": {"electron_barrier_eV": -0.33, "hole_barrier_eV": 2.93, "work_of_separation_J_per_m2": 1.72, "shortest_distance_across_A": 2.11, "interface_dipole_eV": -1.23}, "standard_errors": {"electron_barrier_eV": 0.33, "hole_barrier_eV": 0.33, "interface_dipole_eV": 0.33}, "definitions": {"electron_barrier_eV": "The substrate's conduction edge less the Fermi level.", "hole_barrier_eV": "The Fermi level less the substrate's valence edge.", "work_of_separation_J_per_m2": "The energy to part the interface into two relaxed slabs, with the film still strained.", "shortest_distance_across_A": "The shortest distance between an atom of the substrate and one of the film.", "interface_dipole_eV": "How far joining raises the film's levels against the substrate's, from where a common vacuum level puts them.", "standard_errors": "Rough allowances for tied endings, a field in a slab, charge in r²SCAN's bands or a semimetal's gap on the k-mesh. They aren't statistical, and leave out the method's own error."}, "search": ["the learned potential PET-MAD, with D3's dispersion, relaxed 32 placings of 2 pairs of endings, and has a work of separation of 2.08 J/m² for this one, against its own bare slabs", "In₂O₃ ends, before relaxing and in one cell of its face, in O, In₂ at 1.2 Å, In₂ at 1.5 Å, O₇ at 2.4 Å (the cut goes through a plane of O₈, and leaves it partly filled, with O)"], "other_endings": ["with In₂O₃ ending in O₂, In₂ at 1.2 Å, In₂ at 1.5 Å, O₆ at 2.3 Å (the cut goes through a plane of O₈, and leaves it partly filled, with O₂), the search's own cells rank 0.13 J/m² behind in the same DFT, and that pair was taken no further"], "bonding": "shortest distance across 2.11 Å (In–O, the film's atom first); contacts within 1.17 times their covalent radii and 0.7 Å of both atoms' shortest: In–O 9.7 per nm² at 2.11–2.31 Å, In–In 2.9 per nm² at 2.92–3.12 Å", "structure": {"cell_A": [[10.15, 0.0, 0.0], [0.0, 10.15, 0.0], [0.0, 0.0, 46.08]], "symbols": "O In In In In O O O O O O O O O O O In In In In In In In In O O O O O O O O O O O O In In In In In In In In O O O O O O O O O O O O In In In In In In In In O O O O O O O O O O O O In In In In In In In In O O O O O O O O O O O O In In In In In In In In O O O O O O O O O O O O In In In In In In In In O O O O O O O O O O O O In In In In In In In In O O O O O O O O O O O In In In In O In In In In In In In In In In In In In In In In In In In In In In In In In In In In In In In In In In In In In In In In In In In In In", "substrate_atoms": 160, "positions_from_the_learned_potential_A": [[9.06, 6.18, 6.93], [4.91, 7.55, 8.45], [9.81, 7.58, 8.13], [2.46, 0.05, 8.67], [8.01, 5.12, 8.34], [1.59, 8.31, 8.58], [9.25, 3.57, 9.14], [6.76, 7.0, 8.69], [3.76, 1.6, 9.03], [3.71, 6.11, 9.23], [8.89, 9.05, 9.22], [6.85, 0.97, 9.22], [6.5, 4.15, 9.41], [1.1, 1.17, 9.68], [9.12, 6.37, 9.8], [4.01, 9.01, 9.53], [7.69, 7.78, 10.53], [7.72, 2.53, 10.25], [2.57, 2.4, 10.6], [2.56, 7.49, 10.48], [5.23, 0.53, 10.37], [10.04, 4.73, 10.68], [10.08, 9.92, 10.65], [5.19, 5.23, 10.56], [9.01, 1.28, 11.54], [3.97, 3.8, 11.47], [6.16, 8.99, 11.45], [1.17, 6.22, 11.49], [3.58, 1.02, 11.85], [1.59, 8.98, 11.73], [6.66, 6.25, 11.78], [8.54, 3.94, 11.91], [3.91, 6.59, 11.93], [6.3, 1.67, 11.91], [8.94, 8.68, 12.06], [1.24, 3.5, 11.84], [2.58, 5.07, 12.72], [7.54, 0.09, 12.71], [9.78, 2.54, 13.07], [0.34, 7.61, 13.05], [5.43, 7.64, 13.02], [4.77, 2.49, 13.07], [7.59, 5.09, 13.38], [2.55, 10.12, 13.37], [6.28, 3.51, 14.15], [3.87, 8.58, 14.15], [1.2, 1.57, 14.15], [8.95, 6.64, 14.15], [6.64, 9.04, 14.24], [8.58, 1.11, 14.24], [3.51, 3.96, 14.24], [1.57, 6.19, 14.24], [1.11, 8.95, 14.6], [6.19, 6.28, 14.6], [3.96, 1.2, 14.6], [9.04, 3.87, 14.6], [2.54, 2.54, 15.57], [2.54, 7.61, 15.57], [7.61, 7.61, 15.57], [7.61, 2.54, 15.57], [0.0, 5.42, 15.57], [5.08, 9.81, 15.57], [5.08, 4.73, 15.57], [0.0, 0.34, 15.57], [3.96, 6.28, 16.54], [9.04, 8.95, 16.54], [1.11, 3.87, 16.54], [6.19, 1.2, 16.54], [8.58, 6.19, 16.91], [6.64, 3.96, 16.91], [1.57, 1.11, 16.91], [3.51, 9.04, 16.91], [8.95, 1.57, 17.0], [1.2, 6.64, 17.0], [3.87, 3.51, 17.0], [6.28, 8.58, 17.0], [7.61, 0.0, 17.77], [2.54, 5.08, 17.77], [4.73, 7.61, 18.11], [5.42, 2.54, 18.11], [0.34, 2.54, 18.11], [9.81, 7.61, 18.11], [2.54, 0.0, 18.45], [7.61, 5.08, 18.45], [1.2, 8.58, 19.22], [8.95, 3.51, 19.22], [6.28, 6.64, 19.22], [3.87, 1.57, 19.22], [1.57, 3.96, 19.31], [3.51, 6.19, 19.31], [8.58, 9.04, 19.31], [6.64, 1.11, 19.31], [6.19, 3.87, 19.68], [1.11, 1.2, 19.68], [9.04, 6.28, 19.68], [3.96, 8.95, 19.68], [7.61, 7.61, 20.65], [7.61, 2.54, 20.65], [2.54, 2.54, 20.65], [2.54, 7.61, 20.65], [5.08, 0.34, 20.65], [0.0, 4.73, 20.65], [0.0, 9.81, 20.65], [5.08, 5.42, 20.65], [9.04, 1.2, 21.62], [3.96, 3.87, 21.62], [6.19, 8.95, 21.62], [1.11, 6.28, 21.62], [3.51, 1.11, 21.98], [1.57, 9.04, 21.98], [6.64, 6.19, 21.98], [8.58, 3.96, 21.98], [3.87, 6.64, 22.07], [6.28, 1.57, 22.07], [8.95, 8.58, 22.07], [1.2, 3.51, 22.07], [2.55, 5.07, 22.8], [7.61, 0.01, 22.8], [9.8, 2.52, 23.15], [0.35, 7.63, 23.15], [5.4, 7.62, 23.15], [4.73, 2.54, 23.15], [7.6, 5.06, 23.5], [2.54, 0.0, 23.5], [6.27, 3.5, 24.29], [3.87, 8.58, 24.32], [1.19, 1.55, 24.3], [8.96, 6.65, 24.41], [6.62, 9.06, 24.37], [8.58, 1.09, 24.38], [3.5, 3.97, 24.36], [1.6, 6.22, 24.35], [1.09, 8.96, 24.77], [6.2, 6.29, 24.77], [3.98, 1.19, 24.74], [9.02, 3.88, 24.74], [2.54, 2.51, 25.66], [2.51, 7.67, 25.73], [7.59, 7.69, 25.66], [7.59, 2.51, 25.68], [0.09, 5.37, 25.58], [5.07, 9.81, 25.71], [5.07, 4.72, 25.68], [10.15, 0.34, 25.73], [3.9, 6.26, 26.7], [9.03, 8.88, 26.75], [1.12, 3.86, 26.61], [6.19, 1.17, 26.74], [6.64, 3.97, 27.05], [1.56, 1.2, 27.12], [3.56, 9.06, 27.1], [8.94, 1.58, 27.06], [1.1, 6.64, 27.07], [3.87, 3.47, 27.06], [6.29, 8.5, 27.13], [7.64, 10.13, 27.95], [2.51, 5.04, 27.76], [5.4, 2.55, 28.28], [0.26, 2.64, 28.24], [1.72, 4.01, 29.39], [0.99, 4.19, 39.15], [2.68, 2.5, 36.87], [0.99, 4.2, 34.61], [0.79, 2.45, 32.09], [0.56, 5.48, 30.71], [4.37, 4.19, 39.15], [6.06, 2.5, 36.87], [4.37, 4.2, 34.61], [6.0, 2.62, 32.49], [3.39, 2.88, 30.61], [7.76, 4.19, 39.15], [9.45, 2.5, 36.87], [7.75, 4.2, 34.61], [8.44, 3.0, 30.51], [7.8, 5.2, 28.4], [0.99, 0.81, 39.15], [2.68, 9.26, 36.87], [0.99, 0.81, 34.61], [2.73, 9.81, 32.36], [0.06, 10.15, 30.06], [4.37, 0.81, 39.15], [6.06, 9.26, 36.87], [4.37, 0.81, 34.61], [5.78, 8.08, 31.94], [2.87, 0.33, 28.62], [7.76, 0.81, 39.15], [9.45, 9.26, 36.87], [7.75, 0.81, 34.61], [9.21, 9.12, 32.54], [6.67, 0.4, 30.62], [0.99, 7.58, 39.15], [2.68, 5.88, 36.87], [0.99, 7.58, 34.61], [2.92, 5.83, 32.57], [9.86, 7.58, 28.42], [4.37, 7.58, 39.15], [6.06, 5.88, 36.87], [4.37, 7.58, 34.61], [5.35, 5.39, 30.36], [2.57, 7.78, 30.24], [7.76, 7.58, 39.15], [9.45, 5.88, 36.87], [7.75, 7.58, 34.61], [8.0, 5.76, 31.99], [4.77, 7.56, 28.26]], "relaxed_positions_A": [[9.06, 6.18, 6.93], [4.91, 7.55, 8.45], [9.81, 7.58, 8.13], [2.46, 0.05, 8.67], [8.01, 5.12, 8.34], [1.59, 8.31, 8.58], [9.25, 3.57, 9.14], [6.76, 7.0, 8.69], [3.76, 1.6, 9.03], [3.71, 6.11, 9.23], [8.89, 9.05, 9.22], [6.85, 0.97, 9.22], [6.5, 4.15, 9.41], [1.1, 1.17, 9.68], [9.12, 6.37, 9.8], [4.01, 9.01, 9.53], [7.69, 7.78, 10.53], [7.72, 2.53, 10.25], [2.57, 2.4, 10.6], [2.56, 7.49, 10.48], [5.23, 0.53, 10.37], [10.04, 4.73, 10.68], [10.08, 9.92, 10.65], [5.19, 5.23, 10.56], [9.01, 1.28, 11.54], [3.97, 3.8, 11.47], [6.16, 8.99, 11.45], [1.17, 6.22, 11.49], [3.58, 1.02, 11.85], [1.59, 8.98, 11.73], [6.66, 6.25, 11.78], [8.54, 3.94, 11.91], [3.91, 6.59, 11.93], [6.3, 1.67, 11.91], [8.94, 8.68, 12.06], [1.24, 3.5, 11.84], [2.58, 5.07, 12.72], [7.54, 0.09, 12.71], [9.78, 2.54, 13.07], [0.34, 7.61, 13.05], [5.43, 7.64, 13.02], [4.77, 2.49, 13.07], [7.59, 5.09, 13.38], [2.55, 10.12, 13.37], [6.28, 3.51, 14.15], [3.87, 8.58, 14.15], [1.2, 1.57, 14.15], [8.95, 6.64, 14.15], [6.64, 9.04, 14.24], [8.58, 1.11, 14.24], [3.51, 3.96, 14.24], [1.57, 6.19, 14.24], [1.11, 8.95, 14.6], [6.19, 6.28, 14.6], [3.96, 1.2, 14.6], [9.04, 3.87, 14.6], [2.54, 2.54, 15.57], [2.54, 7.61, 15.57], [7.61, 7.61, 15.57], [7.61, 2.54, 15.57], [0.0, 5.42, 15.57], [5.08, 9.81, 15.57], [5.08, 4.73, 15.57], [0.0, 0.34, 15.57], [3.96, 6.28, 16.54], [9.04, 8.95, 16.54], [1.11, 3.87, 16.54], [6.19, 1.2, 16.54], [8.58, 6.19, 16.91], [6.64, 3.96, 16.91], [1.57, 1.11, 16.91], [3.51, 9.04, 16.91], [8.95, 1.57, 17.0], [1.2, 6.64, 17.0], [3.87, 3.51, 17.0], [6.28, 8.58, 17.0], [7.61, 0.0, 17.77], [2.54, 5.08, 17.77], [4.73, 7.61, 18.11], [5.42, 2.54, 18.11], [0.34, 2.54, 18.11], [9.81, 7.61, 18.11], [2.54, 0.0, 18.45], [7.61, 5.08, 18.45], [1.2, 8.58, 19.22], [8.95, 3.51, 19.22], [6.28, 6.64, 19.22], [3.87, 1.57, 19.22], [1.57, 3.96, 19.31], [3.51, 6.19, 19.31], [8.58, 9.04, 19.31], [6.64, 1.11, 19.31], [6.19, 3.87, 19.68], [1.11, 1.2, 19.68], [9.04, 6.28, 19.68], [3.96, 8.95, 19.68], [7.61, 7.61, 20.65], [7.61, 2.54, 20.65], [2.54, 2.54, 20.65], [2.54, 7.61, 20.65], [5.08, 0.34, 20.65], [0.0, 4.73, 20.65], [0.0, 9.81, 20.65], [5.08, 5.42, 20.65], [9.04, 1.2, 21.62], [3.96, 3.87, 21.62], [6.19, 8.95, 21.62], [1.11, 6.28, 21.62], [3.51, 1.11, 21.98], [1.57, 9.04, 21.98], [6.64, 6.19, 21.98], [8.58, 3.96, 21.98], [3.87, 6.64, 22.07], [6.28, 1.57, 22.07], [8.95, 8.58, 22.07], [1.2, 3.51, 22.07], [2.53, 5.08, 22.82], [7.61, -0.0, 22.83], [9.8, 2.53, 23.18], [0.34, 7.62, 23.18], [5.41, 7.61, 23.18], [4.73, 2.53, 23.16], [7.6, 5.07, 23.52], [2.53, -0.0, 23.52], [6.26, 3.49, 24.28], [3.87, 8.58, 24.29], [1.17, 1.54, 24.28], [8.94, 6.66, 24.36], [6.65, 9.02, 24.39], [8.57, 1.09, 24.38], [3.49, 3.96, 24.35], [1.56, 6.19, 24.37], [1.08, 8.96, 24.76], [6.17, 6.26, 24.76], [3.97, 1.19, 24.74], [9.01, 3.88, 24.74], [2.5, 2.52, 25.65], [2.51, 7.65, 25.71], [7.6, 7.62, 25.75], [7.58, 2.5, 25.7], [0.0, 5.42, 25.68], [5.09, 9.8, 25.71], [5.06, 4.71, 25.68], [10.12, 0.32, 25.76], [3.91, 6.25, 26.69], [9.01, 8.91, 26.81], [1.07, 3.88, 26.66], [6.2, 1.15, 26.75], [6.58, 3.9, 27.06], [1.57, 1.17, 27.08], [3.53, 9.04, 27.06], [8.94, 1.59, 27.08], [1.14, 6.67, 27.1], [3.84, 3.48, 27.03], [6.25, 8.52, 27.16], [7.61, 10.15, 28.01], [2.5, 5.05, 27.76], [5.31, 2.52, 28.25], [0.31, 2.57, 28.27], [1.91, 4.03, 29.45], [1.15, 4.06, 39.23], [2.84, 2.36, 36.94], [1.15, 4.06, 34.68], [0.8, 2.53, 32.11], [0.66, 5.48, 30.71], [4.53, 4.06, 39.23], [6.22, 2.36, 36.94], [4.53, 4.06, 34.68], [6.35, 2.61, 32.41], [3.64, 3.22, 30.75], [7.92, 4.06, 39.23], [9.61, 2.36, 36.94], [7.92, 4.06, 34.68], [8.53, 3.39, 30.42], [7.79, 5.33, 28.17], [1.15, 0.68, 39.23], [2.84, 9.13, 36.94], [1.15, 0.68, 34.68], [3.06, 10.56, 31.97], [0.28, 10.22, 30.14], [4.53, 0.68, 39.23], [6.22, 9.13, 36.94], [4.53, 0.68, 34.68], [5.43, 8.23, 31.97], [2.9, 0.31, 28.54], [7.92, 0.68, 39.23], [9.61, 9.13, 36.94], [7.92, 0.68, 34.68], [9.57, 8.88, 32.56], [7.3, 0.16, 30.91], [1.15, 7.44, 39.23], [2.84, 5.75, 36.94], [1.15, 7.45, 34.68], [3.07, 5.76, 32.54], [9.94, 7.65, 28.51], [4.53, 7.44, 39.23], [6.22, 5.75, 36.94], [4.53, 7.45, 34.68], [5.61, 5.56, 30.34], [2.58, 7.91, 30.42], [7.92, 7.44, 39.23], [9.61, 5.75, 36.94], [7.92, 7.45, 34.68], [8.05, 6.09, 32.0], [4.73, 7.57, 28.26]], "largest_force_eV_per_A": 0.073}, "notes_on_the_results": {"warnings": ["Alone, the slab of In₂O₃ has states deep in its gap, as a face that isn't fully reconstructed does. Its bare levels, the dipole and the work may therefore be far from a real surface's, and so may the line-up where the crystals hardly bond.", "The Fermi level has reached r²SCAN's own conduction band, whose carriers hold it back, so the barriers are less sure. The edges are read just behind the relaxed atoms.", "A negative barrier's size isn't reliable, since the edges were corrected after the charge had settled, and the k-mesh misses the band's extremum. It means that there is little or no barrier, and that the other is about the gap.", "The joined cell has rearranged, moving an atom of In in In by 3.7 Å, and another search could end elsewhere.", "Alone, the slab of In₂O₃ has rearranged, moving an atom of O by 2.9 Å. Its bare levels are that slab's, and the work is measured against it.", "The calculated cell of In differs in shape from its measured one by over 5%, so the fit and the strains may not be the real crystal's.", "In the joined cell, through much of the slab of In, some distances between neighbours have changed by about 0.5 Å beyond any strain, so it may no longer have the structure that is named.", "The method joins the film to the table's slab again only where under 0.5 J/m² of work is left, so this joined cell is the search's own, and may not be the lowest. A lower one would have a higher work, and could have another line-up and dipole.", "The comparison with measurements had each search's own bare slabs and joined cell, so it doesn't test a work that is found this way."], "why_null": "Values of lattice_lengths_A and fit that aren't known to be sound are left out."}, "run_times": ["structure search with the learned potential PET-MAD and D3 (205 atoms): 752 s on 16 vCPUs (Intel Xeon).", "r²SCAN+rVV10 potentials and edges of a bulk crystal in our DFT code (40 atoms): 42 s on 16 vCPUs (Intel Xeon).", "HSE06 band edges of a bulk crystal in our DFT code (40 atoms): 15 s on 60 vCPUs (AMD EPYC).", "r²SCAN+rVV10 relaxation of a slab in our DFT code, 5 runs (45 to 205 atoms): 41 to 1,721 s each on 16 vCPUs (AMD EPYC, Intel Xeon).", "r²SCAN+rVV10 single point of a slab in our DFT code, 2 runs (205 atoms): 216 to 1,030 s each on 60 vCPUs (AMD EPYC, Intel Xeon).", "r²SCAN+rVV10 single point of a slab in our DFT code, 3 runs (45 to 160 atoms): 53 to 517 s each on 16 vCPUs (AMD EPYC).", "r²SCAN+rVV10 single point of the table's slab in our DFT code (160 atoms): 214 s on 16 vCPUs (AMD EPYC).", "HSE06 band edges of In₂O₃, at listed points and over the zone, in our DFT code (40 atoms): 23 s on 16 vCPUs (Intel Xeon)."]}